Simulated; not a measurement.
{"material": "amorphous SiO₂/largely crystalline HfO₂ with an oxide layer of 75% Ce and 25% Sr", "family": "dipole layers between amorphous silica and largely crystalline hafnia", "design": {"dopant": "Sr", "codopant": "Ce", "share": 75}, "added_cations_1e14_per_cm2": {"Ce": 5.44, "Sr": 1.81}, "method": "Learned potentials made this structure. NEP89 quenched the two films, and PET-MAD relaxed them, and then, with every mass set to 25 u, melted the middle of the stack at 5000 K, held it at 3200 K for 4.5 ps, cooled it to 1400 K in 9 ps and then to 100 K, and relaxed it. r²SCAN at 500 eV (PAW, Γ point, dipole correction) then relaxed it for up to 12 steps, towards 0.12 eV/Å. Atoms tagged 0 stayed where the potentials put them, and those tagged 2 moved as one body. The undoped stacks' and crystalline oxides' values were calculated beforehand in the DFT code, with the same PAW files. A threshold shift is the vacuum step of a blank, which is the same stack with a layer of HfO₂, less this stack's.", "check_against_measurements": "This method missed its check: for six elements, differences between mean shifts were 0.32 V off, where 0.25 was allowed and predicting no change gives 0.44. That supports a large change's direction, and not its size. The other quantities are unchecked. No measured shift was compared for Ce. Measured with Sr alone, in other stacks: the most negative of five caps of unknown dose (Kirsch et al., Applied Physics Letters, 2008), whose shifts were 0.25 to 0.6 V in size (Sivasubramani et al., VLSI Symposium 2007).", "limits": "There is no silicon channel, gate metal or fixed charge, and the layer was put at the interface by hand. The potentials have no explicit long-range electrostatics. PET-MAD's energies favour large dipoles more than r²SCAN's do, so it probably exaggerates differences between layers. The slab's free faces can set its gap. The melt's height is fixed by an assumed volume for each oxide, which the added thickness mostly repeats.", "note": "This is one small glass. Its step scatters from glass to glass by 0.6 to 1.2 V, depending on the layer, so only the mean of many is a prediction. A state's shares are as the DFT code divides it among the atoms, and another division would give other shares.", "zero_of_the_shifts": "The blank only adds HfO₂ to HfO₂, which should shift nothing, yet its vacuum step lies 0.26 ± 0.05 V from that of the stack with no layer, for an unknown cause. So the zero of these shifts is unsure by about that much, and those from the blank were mostly more negative than the measured ones.", "threshold_shift_of_all_cells_V": {"mean": -0.599, "standard_error": 0.063, "cells": 122, "mean_from_the_stack_with_no_layer": -0.347}, "r2SCAN": {"vacuum_step_hafnia_less_silica_eV": -1.616, "slab_gap_eV": 1.26, "highest_filled_state_shares": {"O": 0.94, "Si": 0.05, "Hf": 0.0, "Sr": 0.01, "Ce": 0.01}, "lowest_empty_state_shares": {"O": 0.04, "Si": 0.0, "Hf": 0.0, "Sr": 0.0, "Ce": 0.96}, "threshold_shift_V": -0.329, "largest_force_left_eV_per_angstrom": 0.108, "dopants": {"Ce": {"effective_coordination_number": 4.9, "oxygen_bond_angstrom": 2.232, "share_of_its_oxygens_on_Si": 0.52, "share_of_its_oxygens_on_Hf": 0.44}, "Sr": {"effective_coordination_number": 5.04, "oxygen_bond_angstrom": 2.502, "share_of_its_oxygens_on_Si": 0.9, "share_of_its_oxygens_on_Hf": 0.2}}, "Si_O_Si_bridges": 39, "oxygens_on_one_Si": 18, "O_O_bonds": 0}, "structure_from_the_learned_potentials": {"cell_angstrom": [10.5, 10.5, 30.0], "elements": "O O O O O Si Si O Si Si Si Si O O O O O O Si O O O Si O Si Si O Si Si O O O O O O Si O O O O Si O O O O Si Si Si O O O Si Si Si O O O O O O O Si O O O Si O O Si Si O O Hf Hf O Hf Hf O Hf O O O O O Hf O O O O Hf O O Hf Hf Hf Hf Hf O Hf O O Hf Hf O O O O O O O O Hf O O Hf O Hf O O O O O Hf O O Hf O O O O O Hf O O O O Hf O Hf O O O Hf O O O O O Sr Ce Ce O O O O Ce O Ce O Sr O Ce O Ce O O", "tags": "1110001010101101001111000100110001011100111010110101001111011100011100002121211222111211111221211111222121112222222222212111111221222111211212221111111111111111111111", "positions_angstrom": [[7.386, 0.484, 10.411], [1.379, 6.86, 10.876], [0.077, 8.583, 12.895], [3.056, 2.138, 5.568], [9.836, 2.84, 7.86], [6.588, 8.017, 8.817], [10.048, 4.494, 15.904], [6.633, 6.939, 7.613], [2.888, 9.752, 10.357], [5.746, 5.693, 7.125], [5.802, 3.511, 11.526], [9.728, 3.36, 6.306], [9.426, 9.528, 10.692], [7.403, 6.738, 18.887], [7.892, 8.933, 8.663], [1.38, 9.329, 10.663], [4.562, 0.267, 6.735], [6.863, 2.815, 7.8], [7.294, 6.332, 11.484], [2.948, 0.828, 10.823], [6.661, 2.373, 12.253], [6.617, 7.31, 10.311], [1.737, 2.535, 6.401], [1.404, 1.349, 7.477], [3.181, 6.99, 6.98], [2.018, 6.171, 9.589], [0.522, 5.616, 8.81], [4.098, 9.515, 7.602], [0.178, 9.644, 11.688], [9.207, 6.964, 20.656], [2.936, 9.624, 8.753], [5.341, 8.984, 8.491], [10.031, 4.957, 6.431], [0.654, 0.639, 12.245], [1.696, 6.51, 6.579], [1.549, 1.554, 11.216], [3.931, 8.866, 11.207], [1.449, 9.643, 15.443], [3.284, 7.019, 8.615], [5.412, 4.876, 8.486], [5.709, 0.098, 14.495], [0.581, 1.778, 9.938], [8.899, 6.25, 11.52], [1.871, 3.975, 7.17], [4.368, 3.913, 12.249], [6.883, 3.196, 6.206], [4.186, 1.562, 17.234], [2.846, 4.311, 11.731], [3.531, 8.483, 6.479], [1.919, 2.978, 11.848], [0.426, 2.668, 5.446], [2.472, 0.394, 15.295], [5.512, 3.273, 8.601], [0.095, 1.511, 8.433], [9.358, 2.997, 15.81], [6.751, 6.912, 12.93], [2.858, 4.889, 10.209], [9.772, 5.356, 14.5], [6.562, 4.777, 6.076], [5.92, 10.47, 12.818], [8.51, 0.533, 12.864], [8.524, 10.149, 9.524], [9.449, 0.382, 8.335], [4.343, 6.039, 6.4], [8.344, 2.953, 5.598], [7.213, 0.83, 12.051], [5.406, 2.835, 10.114], [2.803, 0.714, 16.91], [0.892, 5.282, 7.271], [4.426, 1.811, 6.358], [4.299, 2.592, 7.782], [5.72, 2.302, 5.51], [7.417, 1.848, 24.124], [0.442, 2.918, 20.415], [2.164, 0.705, 24.544], [0.398, 8.104, 20.39], [3.916, 1.855, 24.124], [3.955, 9.595, 18.957], [9.227, 0.311, 18.997], [2.161, 5.958, 24.552], [0.414, 3.108, 22.545], [9.164, 8.398, 24.493], [2.136, 7.023, 20.294], [0.328, 4.358, 18.982], [3.871, 3.102, 20.44], [5.669, 0.704, 24.547], [5.652, 4.316, 20.87], [2.206, 5.257, 12.871], [2.18, 9.523, 20.9], [7.454, 2.879, 20.372], [9.168, 1.782, 20.571], [0.412, 5.633, 22.737], [3.912, 7.108, 24.122], [2.201, 0.354, 19.306], [9.165, 9.766, 23.015], [5.669, 5.61, 19.207], [7.453, 8.1, 20.431], [7.248, 4.185, 18.773], [0.317, 8.605, 16.888], [2.177, 7.478, 16.98], [9.162, 5.956, 24.555], [0.413, 1.851, 24.125], [5.666, 9.769, 23.019], [5.714, 1.775, 20.549], [5.664, 5.96, 24.551], [0.721, 9.414, 18.828], [5.671, 9.485, 20.894], [2.226, 1.75, 20.733], [7.417, 0.383, 22.727], [5.664, 3.146, 24.499], [9.165, 3.143, 24.507], [2.163, 9.772, 23.015], [2.161, 8.399, 24.488], [0.413, 8.359, 22.535], [7.415, 7.105, 24.124], [0.413, 0.386, 22.729], [9.164, 4.515, 23.032], [7.424, 3.106, 22.546], [5.66, 8.401, 24.494], [5.644, 6.986, 20.701], [3.915, 8.36, 22.535], [9.052, 4.299, 20.826], [9.084, 5.538, 19.095], [4.171, 6.969, 18.649], [6.615, 1.301, 15.025], [5.837, 0.242, 19.237], [5.835, 6.761, 16.631], [7.419, 8.355, 22.537], [3.913, 5.632, 22.739], [3.969, 4.424, 18.861], [3.918, 0.386, 22.731], [5.664, 4.52, 23.029], [2.166, 3.146, 24.499], [7.542, 1.548, 18.645], [0.036, 7.006, 18.501], [6.654, 4.851, 11.301], [0.412, 7.107, 24.121], [0.512, 1.469, 18.908], [3.914, 8.143, 20.394], [9.163, 0.7, 24.545], [9.278, 9.531, 20.751], [7.416, 5.632, 22.738], [2.161, 4.519, 23.028], [3.916, 3.108, 22.542], [4.011, 0.099, 14.684], [9.004, 5.24, 16.974], [3.847, 7.449, 14.498], [5.407, 0.501, 17.243], [2.893, 3.831, 14.85], [0.216, 6.447, 12.642], [7.707, 6.573, 15.458], [2.179, 4.239, 20.891], [4.547, 2.868, 16.42], [7.432, 9.52, 18.989], [9.615, 10.25, 17.08], [4.909, 8.162, 12.948], [1.826, 1.685, 14.659], [7.122, 2.914, 16.444], [1.115, 4.614, 16.332], [9.895, 0.818, 14.693], [3.838, 1.74, 18.83], [2.052, 5.706, 18.43], [6.835, 4.527, 15.329], [4.301, 8.125, 16.566], [9.294, 7.818, 15.852], [5.982, 9.054, 14.96]]}, "structure_after_r2SCAN": {"cell_angstrom": [10.5, 10.5, 30.0], "elements": "O O O O O Si Si O Si Si Si Si O O O O O O Si O O O Si O Si Si O Si Si O O O O O O Si O O O O Si O O O O Si Si Si O O O Si Si Si O O O O O O O Si O O O Si O O Si Si O O Hf Hf O Hf Hf O Hf O O O O O Hf O O O O Hf O O Hf Hf Hf Hf Hf O Hf O O Hf Hf O O O O O O O O Hf O O Hf O Hf O O O O O Hf O O Hf O O O O O Hf O O O O Hf O Hf O O O Hf O O O O O Sr Ce Ce O O O O Ce O Ce O Sr O Ce O Ce O O", "tags": "1110001010101101001111000100110001011100111010110101001111011100011100002121211222111211111221211111222121112222222222212111111221222111211212221111111111111111111111", "positions_angstrom": [[7.438, 0.566, 10.353], [1.464, 6.996, 10.77], [0.086, 8.689, 12.885], [3.056, 2.138, 5.568], [9.836, 2.84, 7.86], [6.588, 8.017, 8.817], [10.288, 4.951, 15.764], [6.633, 6.939, 7.613], [2.875, 9.849, 10.338], [5.746, 5.693, 7.125], [5.828, 3.592, 11.51], [9.728, 3.36, 6.306], [9.43, 9.546, 10.687], [7.713, 7.34, 18.604], [7.892, 8.933, 8.663], [1.368, 9.467, 10.677], [4.562, 0.267, 6.735], [6.863, 2.815, 7.8], [7.349, 6.415, 11.465], [2.976, 0.937, 10.748], [6.816, 2.526, 12.185], [6.581, 7.393, 10.347], [1.737, 2.535, 6.401], [1.404, 1.349, 7.477], [3.181, 6.99, 6.98], [2.049, 6.191, 9.536], [0.522, 5.616, 8.81], [4.098, 9.515, 7.602], [0.157, 9.782, 11.706], [9.459, 7.577, 20.437], [2.936, 9.624, 8.753], [5.341, 8.984, 8.491], [10.031, 4.957, 6.431], [0.75, 0.741, 12.269], [1.696, 6.51, 6.579], [1.574, 1.638, 11.171], [3.942, 9.004, 11.208], [1.692, 10.142, 15.262], [3.284, 7.019, 8.615], [5.412, 4.876, 8.486], [6.002, 0.348, 14.462], [0.54, 1.779, 9.942], [8.931, 6.285, 11.361], [1.871, 3.975, 7.17], [4.378, 3.922, 12.239], [6.883, 3.196, 6.206], [4.494, 1.992, 16.987], [2.871, 4.358, 11.686], [3.531, 8.483, 6.479], [1.871, 3.097, 11.731], [0.426, 2.668, 5.446], [2.746, 0.859, 15.095], [5.512, 3.273, 8.601], [0.095, 1.511, 8.433], [9.62, 3.443, 15.68], [6.946, 7.099, 12.91], [2.902, 4.935, 10.17], [9.93, 5.741, 14.348], [6.562, 4.777, 6.076], [6.142, 10.636, 12.778], [8.726, 0.708, 12.712], [8.54, 10.156, 9.5], [9.449, 0.382, 8.335], [4.343, 6.039, 6.4], [8.344, 2.953, 5.598], [7.382, 0.993, 11.964], [5.428, 2.874, 10.126], [3.047, 1.257, 16.706], [0.892, 5.282, 7.271], [4.426, 1.811, 6.358], [4.299, 2.592, 7.782], [5.72, 2.302, 5.51], [7.686, 2.497, 23.85], [0.707, 3.471, 20.16], [2.433, 1.353, 24.269], [0.648, 8.717, 20.152], [4.185, 2.504, 23.849], [4.195, 10.116, 18.7], [9.472, 0.894, 18.737], [2.43, 6.607, 24.277], [0.683, 3.757, 22.27], [9.433, 9.047, 24.218], [2.364, 7.621, 20.128], [0.558, 4.898, 18.751], [4.18, 3.695, 20.158], [5.938, 1.353, 24.272], [5.911, 4.946, 20.567], [2.266, 5.368, 12.785], [2.434, 10.151, 20.637], [7.693, 3.508, 20.119], [9.409, 2.397, 20.276], [0.681, 6.282, 22.462], [4.181, 7.757, 23.847], [2.465, 0.928, 19.029], [9.434, 10.415, 22.74], [5.931, 6.233, 18.809], [7.712, 8.685, 20.172], [7.493, 4.759, 18.492], [0.534, 9.095, 16.68], [2.394, 7.946, 16.74], [9.431, 6.605, 24.28], [0.682, 2.5, 23.85], [5.934, 10.418, 22.744], [5.989, 2.376, 20.328], [5.933, 6.609, 24.276], [1.018, 9.97, 18.548], [5.919, 10.091, 20.64], [2.518, 2.374, 20.421], [7.686, 1.032, 22.452], [5.932, 3.795, 24.224], [9.434, 3.792, 24.232], [2.432, 10.421, 22.74], [2.43, 9.048, 24.213], [0.682, 9.008, 22.26], [7.684, 7.754, 23.849], [0.682, 1.035, 22.454], [9.433, 5.164, 22.757], [7.692, 3.755, 22.271], [5.929, 9.049, 24.219], [5.914, 7.602, 20.347], [4.184, 9.009, 22.261], [9.29, 4.914, 20.581], [9.34, 6.126, 18.882], [4.288, 7.508, 18.46], [6.961, 1.555, 14.882], [6.082, 0.82, 19.024], [5.963, 7.014, 16.67], [7.688, 9.004, 22.262], [4.182, 6.281, 22.464], [4.235, 4.951, 18.523], [4.186, 1.035, 22.456], [5.933, 5.169, 22.754], [2.435, 3.794, 24.224], [7.759, 2.126, 18.369], [0.299, 7.562, 18.298], [6.595, 4.989, 11.343], [0.681, 7.756, 23.846], [0.768, 2.024, 18.654], [4.149, 8.725, 20.17], [9.432, 1.348, 24.27], [9.563, 10.161, 20.475], [7.685, 6.281, 22.463], [2.43, 5.168, 22.753], [4.185, 3.757, 22.267], [4.294, 0.377, 14.619], [9.268, 5.743, 16.797], [4.128, 7.686, 14.381], [5.659, 0.878, 16.995], [3.218, 4.384, 14.813], [0.276, 6.579, 12.482], [7.858, 7.043, 15.399], [2.47, 4.872, 20.563], [4.924, 3.267, 16.159], [7.687, 10.107, 18.748], [9.848, 10.766, 16.844], [5.159, 8.418, 12.808], [2.196, 2.163, 14.414], [7.398, 3.314, 16.248], [1.349, 5.095, 16.153], [10.129, 1.306, 14.52], [4.215, 2.241, 18.582], [2.295, 6.209, 18.342], [7.114, 4.974, 15.172], [4.442, 8.544, 16.425], [9.479, 8.275, 15.728], [6.257, 9.296, 14.942]]}, "run_times": ["melt and quench of 2 cells with the learned potential PET-MAD, 64 runs (166 atoms): 2,033 to 5,588 s each on 4 vCPUs (AMD EPYC, Intel Xeon).", "r²SCAN relaxation, 128 runs (166 atoms): 487 to 14,001 s each on 16 vCPUs (AMD EPYC, Intel Xeon).", "HSE06 single point, 4 runs (166 atoms): 531 to 1,068 s each on 16 vCPUs (AMD EPYC, Intel Xeon)."]}